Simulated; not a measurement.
{"series": "Core levels of the products of the adsorption of SiH4 on bare oxides", "what_changes": "the oxide", "about": "These values are gathered from the members' own records, and the series may have further members that aren't given here. A pair of members is compared in the methods that have both. The methods disagree on it if two put it in opposite orders, each by more than any stated margin, and it's otherwise too close to tell if one is within that margin. Signs are counted likewise. A percentage is null where the mean size is within the margin. Agreement between methods doesn't show that they're right.", "quantities": [{"quantity": "Si 2p3/2 binding energy from the clean face's vacuum level, in eV", "methods_and_checks": ["Plane-wave PAW DFT in VASP 6.6.1, as the difference of total energies with and without a core hole, corrected on a surface for the hole's periodic images. Each functional takes the same structure, which r²SCAN+rVV10 in our DFT code relaxed, mostly from a learned potential's proposal. Each element's binding energies are tied to one measured line, so the functionals' agreement on their size shows little, and it's their changes between members that test them. The runs have a frozen core, and on our test molecules r²SCAN's 2p shifts of Al, Si, P and S were on average 6 to 7% larger than all-electron PySCF's, by up to 0.6 eV, and some metals' were off by as large a share or more. A small shift whose initial- and final-state parts nearly cancel can be off by a larger one. A member with unlike atoms of an element gives the sort that its note names. Unless the quantity names an element, that atom can be of another element from one member to the next, as the one that binds comes first. Outside metals each face has its own zero, its vacuum level, so a change of binding energy between faces includes that of their potentials, and spectra wouldn't show it as it stands. Members can differ in their site and coverage, and their own records have the known errors."], "members": [{"member": "bare α-Al₂O₃(0001)", "note": "2p3/2 of Si in SiH3, bonded to 3 H, and to O of the surface; its sort is unchecked against measurements", "r²SCAN": 107.08, "HSE06": 107.13, "PBEsol": 106.96}, {"member": "bare Cu₂O(111)", "note": "2p3/2 of Si in SiH3, bonded to 3 H, and to O and Cu of the surface; its own record has a doubt; its sort is unchecked against measurements", "r²SCAN": 106.36, "HSE06": 106.53, "PBEsol": 106.27}, {"member": "bare wurtzite ZnO(10-10)", "note": "2p3/2 of Si in SiH3, bonded to 3 H, and to O of the surface; its sort is unchecked against measurements", "r²SCAN": 106.7, "HSE06": 106.79, "PBEsol": 106.57}, {"member": "bare β-Ga₂O₃(010)", "note": "2p3/2 of Si in SiH3, bonded to 3 H, and to O of the surface; its sort is unchecked against measurements", "r²SCAN": 107.13, "HSE06": 107.18, "PBEsol": 107.0}, {"member": "bare monoclinic ZrO₂(-111)", "note": "2p3/2 of Si in SiH3, bonded to 3 H, and to O of the surface; its sort is unchecked against measurements", "r²SCAN": 105.71, "HSE06": 105.76, "PBEsol": 105.64}, {"member": "bare monoclinic HfO₂(-111)", "note": "2p3/2 of Si in SiH3, bonded to 3 H, and to O of the surface; its sort is unchecked against measurements", "r²SCAN": 105.84, "HSE06": 105.88, "PBEsol": 105.77}], "agreement": {"margin": 0.1, "all methods": {"on_each_member's_sign": {"agree": 6, "disagree": 0}, "on_each_pair's_order": {"agree": 14, "disagree": 0, "too_close_to_tell": 1}}, "HSE06 against r²SCAN": {"on_each_member's_sign": {"agree": 6, "disagree": 0}, "on_each_pair's_order": {"agree": 14, "disagree": 0, "too_close_to_tell": 1}, "mean_difference": 0.075, "mean_absolute_difference_as_percent_of_the_mean_size": 0.1, "mean_absolute_difference_in_changes_between_members_as_percent_of_their_mean_size": 6.9}, "PBEsol against r²SCAN": {"on_each_member's_sign": {"agree": 6, "disagree": 0}, "on_each_pair's_order": {"agree": 14, "disagree": 0, "too_close_to_tell": 1}, "mean_difference": -0.102, "mean_absolute_difference_as_percent_of_the_mean_size": 0.1, "mean_absolute_difference_in_changes_between_members_as_percent_of_their_mean_size": 4.6}}}, {"quantity": "shift from free SiH4's Si bonded to 4 H, in eV", "methods_and_checks": ["Plane-wave PAW DFT in VASP 6.6.1, as the difference of total energies with and without a core hole, corrected on a surface for the hole's periodic images. Each functional takes the same structure, which r²SCAN+rVV10 in our DFT code relaxed, mostly from a learned potential's proposal. Each element's binding energies are tied to one measured line, so the functionals' agreement on their size shows little, and it's their changes between members that test them. The runs have a frozen core, and on our test molecules r²SCAN's 2p shifts of Al, Si, P and S were on average 6 to 7% larger than all-electron PySCF's, by up to 0.6 eV, and some metals' were off by as large a share or more. A small shift whose initial- and final-state parts nearly cancel can be off by a larger one. A member with unlike atoms of an element gives the sort that its note names. Unless the quantity names an element, that atom can be of another element from one member to the next, as the one that binds comes first. Outside metals each face has its own zero, its vacuum level, so a change of binding energy between faces includes that of their potentials, and spectra wouldn't show it as it stands. Members can differ in their site and coverage, and their own records have the known errors."], "members": [{"member": "bare α-Al₂O₃(0001)", "note": "2p3/2 of Si in SiH3, bonded to 3 H, and to O of the surface; counted from free SiH4's Si bonded to 4 H; its sort is unchecked against measurements", "r²SCAN": -0.02, "HSE06": 0.03, "PBEsol": -0.14}, {"member": "bare Cu₂O(111)", "note": "2p3/2 of Si in SiH3, bonded to 3 H, and to O and Cu of the surface; counted from free SiH4's Si bonded to 4 H; its own record has a doubt; its sort is unchecked against measurements", "r²SCAN": -0.74, "HSE06": -0.57, "PBEsol": -0.83}, {"member": "bare wurtzite ZnO(10-10)", "note": "2p3/2 of Si in SiH3, bonded to 3 H, and to O of the surface; counted from free SiH4's Si bonded to 4 H; its sort is unchecked against measurements", "r²SCAN": -0.4, "HSE06": -0.31, "PBEsol": -0.53}, {"member": "bare β-Ga₂O₃(010)", "note": "2p3/2 of Si in SiH3, bonded to 3 H, and to O of the surface; counted from free SiH4's Si bonded to 4 H; its sort is unchecked against measurements", "r²SCAN": 0.03, "HSE06": 0.08, "PBEsol": -0.1}, {"member": "bare monoclinic ZrO₂(-111)", "note": "2p3/2 of Si in SiH3, bonded to 3 H, and to O of the surface; counted from free SiH4's Si bonded to 4 H; its sort is unchecked against measurements", "r²SCAN": -1.39, "HSE06": -1.34, "PBEsol": -1.46}, {"member": "bare monoclinic HfO₂(-111)", "note": "2p3/2 of Si in SiH3, bonded to 3 H, and to O of the surface; counted from free SiH4's Si bonded to 4 H; its sort is unchecked against measurements", "r²SCAN": -1.26, "HSE06": -1.22, "PBEsol": -1.33}], "agreement": {"margin": 0.1, "all methods": {"on_each_member's_sign": {"agree": 4, "disagree": 0, "too_close_to_tell": 2}, "on_each_pair's_order": {"agree": 14, "disagree": 0, "too_close_to_tell": 1}}, "HSE06 against r²SCAN": {"on_each_member's_sign": {"agree": 4, "disagree": 0, "too_close_to_tell": 2}, "on_each_pair's_order": {"agree": 14, "disagree": 0, "too_close_to_tell": 1}, "mean_difference": 0.075, "mean_absolute_difference_as_percent_of_the_mean_size": 11.7, "mean_absolute_difference_in_changes_between_members_as_percent_of_their_mean_size": 6.9}, "PBEsol against r²SCAN": {"on_each_member's_sign": {"agree": 4, "disagree": 0, "too_close_to_tell": 2}, "on_each_pair's_order": {"agree": 14, "disagree": 0, "too_close_to_tell": 1}, "mean_difference": -0.102, "mean_absolute_difference_as_percent_of_the_mean_size": 15.9, "mean_absolute_difference_in_changes_between_members_as_percent_of_their_mean_size": 4.6}}}, {"quantity": "shift from the substrate's own line, of a surface atom that the species has changed, in eV", "methods_and_checks": ["Plane-wave PAW DFT in VASP 6.6.1, as the difference of total energies with and without a core hole, corrected on a surface for the hole's periodic images. Each functional takes the same structure, which r²SCAN+rVV10 in our DFT code relaxed, mostly from a learned potential's proposal. Each element's binding energies are tied to one measured line, so the functionals' agreement on their size shows little, and it's their changes between members that test them. The runs have a frozen core, and on our test molecules r²SCAN's 2p shifts of Al, Si, P and S were on average 6 to 7% larger than all-electron PySCF's, by up to 0.6 eV, and some metals' were off by as large a share or more. A small shift whose initial- and final-state parts nearly cancel can be off by a larger one. A member with unlike atoms of an element gives the sort that its note names. Unless the quantity names an element, that atom can be of another element from one member to the next, as the one that binds comes first. Outside metals each face has its own zero, its vacuum level, so a change of binding energy between faces includes that of their potentials, and spectra wouldn't show it as it stands. Members can differ in their site and coverage, and their own records have the known errors."], "members": [{"member": "bare α-Al₂O₃(0001)", "note": "1s of surface O bonded to 2 Al, and to Si of the species; its sort is unchecked against measurements", "r²SCAN": 1.9, "HSE06": 1.91, "PBEsol": 1.82}, {"member": "bare Cu₂O(111)", "note": "2p3/2 of surface Cu bonded to H and O, and to Si of the species; its own record has a doubt; its sort is unchecked against measurements", "r²SCAN": 0.71, "HSE06": 0.75, "PBEsol": 0.69}, {"member": "bare wurtzite ZnO(10-10)", "note": "1s of surface O bonded to 2 Zn, and to Si of the species; its sort is unchecked against measurements", "r²SCAN": 1.17, "HSE06": 1.2, "PBEsol": 1.08}, {"member": "bare β-Ga₂O₃(010)", "note": "1s of surface O bonded to 2 Ga, and to Si of the species; its sort is unchecked against measurements", "r²SCAN": 1.07, "HSE06": 1.06, "PBEsol": 1.0}, {"member": "bare monoclinic ZrO₂(-111)", "note": "1s of surface O bonded to 2 Zr, and to Si of the species; its sort is unchecked against measurements", "r²SCAN": 0.52, "HSE06": 0.47, "PBEsol": 0.45}, {"member": "bare monoclinic HfO₂(-111)", "note": "1s of surface O bonded to 2 Hf, and to Si of the species; its sort is unchecked against measurements", "r²SCAN": 0.44, "HSE06": 0.4, "PBEsol": 0.38}], "agreement": {"margin": 0.1, "all methods": {"on_each_member's_sign": {"agree": 6, "disagree": 0}, "on_each_pair's_order": {"agree": 13, "disagree": 0, "too_close_to_tell": 2}}, "HSE06 against r²SCAN": {"on_each_member's_sign": {"agree": 6, "disagree": 0}, "on_each_pair's_order": {"agree": 13, "disagree": 0, "too_close_to_tell": 2}, "mean_difference": -0.00333, "mean_absolute_difference_as_percent_of_the_mean_size": 3.1, "mean_absolute_difference_in_changes_between_members_as_percent_of_their_mean_size": 7.1}, "PBEsol against r²SCAN": {"on_each_member's_sign": {"agree": 6, "disagree": 0}, "on_each_pair's_order": {"agree": 13, "disagree": 0, "too_close_to_tell": 2}, "mean_difference": -0.065, "mean_absolute_difference_as_percent_of_the_mean_size": 6.7, "mean_absolute_difference_in_changes_between_members_as_percent_of_their_mean_size": 4.3}}}]}